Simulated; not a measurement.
{"formula": "ZrS2", "space_group": "P-3m1", "property": "relaxed structure and ground state", "method": {"name": "revPBE", "program": "dft", "in_general": "The crystal is relaxed with density functional theory in a plane-wave PAW code, using revPBE, a GGA functional, with spin. DFT starts from a learned potential's guess (PET-MAD or PET-OMat) where that lies near the starting structure, and from the starting structure too where the guess goes far. A few collinear magnetic orders are tried wherever a moment survives, and the relaxation keeps the starting symmetry unless such an order lowers it. All this is at 0 K, for perfectly ordered crystals, without zero-point energy, spin–orbit coupling, a Hubbard U or long-range dispersion forces."}, "caution": "Some of these results are doubtful; see the notes after them.", "structure": {"cell": {"a": 3.711, "c": 8.457}, "sites": [["Zr", "1a", 0, 0, 0], ["S", "2d", "1/3", "2/3", 0.1713]], "relaxed_in": "revPBE", "starting_structure": "a calculated one from the Materials Project", "before_relaxation": {"space_group": "P-3m1", "cell": {"a": 3.691, "c": 6.041}, "sites": [["Zr", "1a", 0, 0, 0], ["S", "2d", "1/3", "2/3", 0.2379]]}}, "values": {"volume_Å3_per_atom": 33.62, "density_g_per_cm3": 2.56, "formation_energy_eV_per_atom": -1.531, "band_gap_eV": 1.27, "least_direct_gap_eV": 1.72, "magnetic_order": "none"}, "notes_on_the_results": {"notes": ["Relaxed ZrS₂: space group P-3m1, 3 atoms in the primitive cell, 33.62 Å³ per atom, 2.56 g/cm³", "Neighbours: Zr has 6 S at 2.59 Å [ZrS₆ octahedron]. S has 3 Zr at 2.59 Å. The shortest Zr–Zr distance is 3.71 Å.", "The strongest bonds, judged by their lengths, form layers, and the shortest contact between those is S–S at 5.96 Å.", "DFT ends in this structure from a learned potential's guess, which lay near the starting structure.", "Formation energy: −1.531 eV per atom, from hcp Zr (space group P6_3/mmc) and orthorhombic S₈ (space group Fddd).", "Magnetism: no moments survive from a start with parallel spins.", "Band gap (revPBE): 1.27 eV, indirect, from Γ to L. The least direct gap is 1.72 eV, at Γ."], "on_the_method": {"caveats": ["Its layers, chains or molecules are all but unbound in this functional, so its volume probably depends on where the relaxation stopped."]}}, "run_times": {"this_calculation": ["revPBE single point (3 atoms, 144 k-points, spin-polarised): 2 s on 4 vCPUs (Intel Xeon).", "revPBE relaxation, 3 runs (3 atoms): from 3 s (108 k-points, 2 steps) to 29 s (450 k-points, 13 steps) on 4 vCPUs (Intel Xeon), summing to 54 s.", "revPBE single point with band energies, 3 runs (3 atoms, 108 k-points): from 1 s (bands at 15 k-points) to 2 s (bands at 27 k-points) on 4 vCPUs (AMD EPYC), summing to 5 s.", "Together these used 4.1 vCPU-minutes."]}}